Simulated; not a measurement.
{"property": "segregation of a dopant, solute or vacancy to a planar fault", "host": "Re", "host_structure": "hcp", "fault": "I2 stacking fault on (0 0 0 1)", "guest": "Ge on a site of Re", "series": ["Guests on sites of Re at the I2 stacking fault on (0 0 0 1) in hcp Re"], "definition": "A segregation energy is that of the cell with the guest at a site, less that with it at the reference, 12.3 Å from the fault's middle. A negative one means that the fault binds the guest.", "method": "r²SCAN, with plane waves and PAW, in a fixed periodic cell of 144 sites, in which the faults lie 27 Å apart and the guest 9.6 Å from its images. The learned potential PET-MAD, which knows no charge, relaxed 15 starts, with the guest or its neighbours pushed off each site. r²SCAN relaxed every atom, from each ideal site, keeping each start's symmetry. The plane waves faded out smoothly about a cutoff of 420 eV, with Gaussian smearing of 0.2 eV, and energies are taken to zero width. It was relaxed on 4×4×1 k-points, and its energy is on 7×7×2. The DFT code's search for lower electronic states ran on each final structure, on the coarser mesh, and included magnetic ones. PBEsol and RPBE repeated the main sites as single points on r²SCAN's structures, at 330 and 330 eV. The structures were scaled by 0.997 for PBEsol and 1.009 for RPBE, which brings the pure host to that functional's own volume. There is no spin–orbit coupling, and no vibration or temperature. Neighbours are listed out to 3.34 Å, or to 1.22 times the nearest one's distance if that is more.", "known_errors": "No segregation energy has been checked directly. The changes that they imply in an intrinsic fault's energy missed their check against four measured alloys of Cu and Ag, with 5 to 10% of solute: all fell, as measured, but the median error was 75% (8 mJ/m²), and the three of Cu fell too far. Wider or longer cells, or denser k-meshes, moved the energies of ten substitutional solutes in nonmagnetic elemental metals by 0.005 eV (5%) on average, and at most by 0.02. Larger cells weren't tried in compounds. A search with three times the starts and no symmetry changed one of 13 cases drawn at random, none of them an interstitial, by over 0.01 eV. That was Ni in TiN, by 0.06, which can leave its site in several directions. A metal's expansion is an estimate, corrected by the finer mesh's stress and a guessed stiffness, and can differ by 0.05 Å from its relaxed structure's.", "doubts": ["Some of these results are doubtful; see the notes after them."], "segregation_energy_on_the_site_nearest_the_fault's_middle_eV": {"r2SCAN": 0.286, "PBEsol": 0.228, "RPBE": 0.208}, "agreement": "The methods agree on the sign. They span 0.078, or 32% of their mean size.", "lowest_site_near_the_fault": {"height_ang": -3.36, "segregation_energy_eV": {"r2SCAN": 0.021, "PBEsol": -0.006, "RPBE": -0.008}}, "sites": [{"height_ang": -1.11, "segregation_energy_eV": {"r2SCAN": 0.286, "PBEsol": 0.228, "RPBE": 0.208}, "r2SCAN": {"without_the_guest": {"stacking": "cubic", "neighbours_ang": "3 Re at 2.731, 9 Re at 2.759", "bader_charge_e": -0.03}, "neighbours_ang": "2 Re at 2.783, 1 Re at 2.789, 3 Re at 2.797, 4 Re at 2.806, 2 Re at 2.813", "move_off_the_site_ang": 0.02, "bader_charge_e": -0.08, "segregation_on_the_coarser_mesh_eV": 0.291}}, {"height_ang": -3.36, "segregation_energy_eV": {"r2SCAN": 0.021, "PBEsol": -0.006, "RPBE": -0.008}, "r2SCAN": {"without_the_guest": {"stacking": "hexagonal", "neighbours_ang": "3 Re at 2.728, 9 Re at 2.759", "bader_charge_e": 0.03}, "neighbours_ang": "9 Re at 2.778, 3 Re at 2.782", "move_off_the_site_ang": 0.04, "bader_charge_e": -0.11, "segregation_on_the_coarser_mesh_eV": 0.048}}, {"height_ang": -5.58, "segregation_energy_eV": {"r2SCAN": 0.146}, "r2SCAN": {"without_the_guest": {"stacking": "hexagonal", "neighbours_ang": "3 Re at 2.728, 3 Re at 2.749, 6 Re at 2.759", "bader_charge_e": 0.0}, "neighbours_ang": "3 Re at 2.756, 3 Re at 2.765, 6 Re at 2.781", "move_off_the_site_ang": 0.02, "bader_charge_e": -0.14, "segregation_on_the_coarser_mesh_eV": 0.162}}, {"height_ang": -10.04, "segregation_energy_eV": {"r2SCAN": 0.045}, "r2SCAN": {"without_the_guest": {"stacking": "hexagonal", "neighbours_ang": "3 Re at 2.735, 3 Re at 2.747, 6 Re at 2.759", "bader_charge_e": 0.0}, "neighbours_ang": "3 Re at 2.759, 3 Re at 2.767, 4 Re at 2.777, 2 Re at 2.781", "move_off_the_site_ang": 0.01, "bader_charge_e": -0.15, "segregation_on_the_coarser_mesh_eV": 0.06}}, {"height_ang": -12.28, "role": "the reference", "stands_at_eV": 0.0, "r2SCAN": {"without_the_guest": {"stacking": "hexagonal", "neighbours_ang": "3 Re at 2.735, 3 Re at 2.747, 6 Re at 2.759", "bader_charge_e": 0.0}, "neighbours_ang": "3 Re at 2.759, 3 Re at 2.768, 4 Re at 2.776, 2 Re at 2.781", "move_off_the_site_ang": 0.02, "bader_charge_e": -0.15}}], "change_in_the_fault's_energy_for_each_percent_of_those_sites_mJ_per_m2": {"about": "It's an estimate for dilute guests spread at random, with no segregation. One part sums the energies on the 6 atomic planes of Re nearest the fault, and is uncertain by about 6.6, from the reference alone. The other is from the clean fault's energies in the DFT code under biaxial strains of ±2%, as each per cent changes the lattice by −0.002%, taken as alike along all axes.", "r2SCAN": 22.0, "its_parts": {"from_the_sites": 22.0, "from_the_lattice": 0.0}}, "relaxation_volume_at_the_reference_from_the_cell's_pressure_r2SCAN_ang3": -0.1, "clean_fault_r2SCAN": {"energy_mJ_per_m2": 201, "expansion_along_the_normal_ang": 0.01, "volume_for_each_site_ang3": 14.71}, "perfect_crystal_r2SCAN": {"space_group": "P6_3/mmc (194)", "unstrained_cell_to_which_the_indices_refer": {"a_ang": 2.759, "b_ang": 2.759, "c_ang": 4.461, "alpha": 90.0, "beta": 90.0, "gamma": 120.0}, "bulk_modulus_at_fixed_shape_and_sites_GPa": 387}, "structures_r2SCAN": {"about": "The atoms are those nearest the guest, in Å from it, with z along the fault's normal.", "cell_ang": [[8.276, -4.778, 0.0], [0.0, 9.557, 0.0], [-1.379, -0.796, 26.776]], "at_a_height_of_-1.11_ang": ["Ge 0.000 0.000 0.000", "Re -0.004 -1.632 2.255", "Re -1.416 0.813 2.255", "Re 1.412 0.815 2.263", "Re -1.372 -0.792 -2.302", "Re 0.000 1.584 -2.306", "Re 1.372 -0.792 -2.306", "Re 1.401 2.429 -0.044", "Re 2.804 -0.001 -0.044", "Re 1.399 -2.433 -0.042", "Re -1.408 2.428 -0.042", "Re -1.408 -2.435 -0.042", "Re -2.812 -0.002 -0.042", "Re 2.740 -1.583 2.188", "Re -0.001 3.164 2.188", "Re -2.746 -1.585 2.189", "Re 0.000 -3.188 -2.264", "Re -2.761 1.594 -2.264", "Re 2.762 1.595 -2.269", "Re -0.003 -0.002 -4.549", "Re -1.384 -0.799 4.437", "Re -0.007 1.587 4.447", "Re 1.371 -0.800 4.447", "Re 4.129 2.384 0.004", "Re 1.380 -4.000 2.205", "Re -2.774 3.195 2.205", "Re -1.387 -4.002 2.205", "Re -4.160 0.800 2.205", "Re -0.003 -4.776 0.003", "Re -4.138 2.385 0.003"], "at_the_reference": ["Ge 0.000 0.000 0.000", "Re 1.379 0.796 2.253", "Re -0.002 -1.592 2.253", "Re -1.380 0.794 2.253", "Re 1.372 0.792 -2.269", "Re -0.004 -1.586 -2.270", "Re -1.375 0.790 -2.270", "Re -1.364 -2.417 -0.020", "Re -2.775 0.027 -0.020", "Re 1.370 -2.416 -0.020", "Re -1.408 2.394 -0.020", "Re 1.414 2.394 -0.019", "Re 2.780 0.028 -0.019", "Re 2.762 -1.598 2.207", "Re -0.003 3.190 2.207", "Re -2.767 -1.598 2.212", "Re 2.763 -1.600 -2.234", "Re -0.003 3.193 -2.234", "Re -2.772 -1.601 -2.239", "Re -0.001 0.000 4.506", "Re 0.000 0.000 -4.562", "Re -4.112 -2.374 -0.010", "Re 0.003 4.754 -0.010", "Re 4.119 -2.375 -0.010", "Re -1.382 -3.987 2.218", "Re 1.379 -3.986 2.221", "Re -4.144 0.797 2.218", "Re -2.763 3.188 2.221", "Re 2.759 3.187 -2.240", "Re 4.139 0.796 -2.240"]}, "notes_on_the_results": {"doubts": ["The two farthest sites differ by 0.045 eV, or 16% of the largest energy near the fault, so the reference is that uncertain."]}, "run_times": ["r²SCAN relaxation of the perfect crystal, in the DFT code (2 atoms): 23 s on 8 vCPUs (AMD EPYC).", "r²SCAN relaxation of a fault, with single points of it and of the perfect crystal, in the DFT code (12 atoms): 305 s on 16 vCPUs (AMD EPYC).", "a search of a guest's sites and forms on the learned potential PET-MAD (144 atoms): 83 s on 16 vCPUs (AMD EPYC).", "r²SCAN runs of the wide cell without a guest, in the DFT code, 2 runs (144 atoms): 239 to 672 s each on 16 vCPUs (AMD EPYC, AMD EPYC 9755).", "r²SCAN relaxation and single point of a guest at one site, in the DFT code, 5 runs (144 atoms): 2,186 to 4,026 s each on 16 vCPUs (AMD EPYC, AMD EPYC 9755, Intel Xeon, Intel Xeon 6975P-C).", "PBEsol search for the perfect crystal's volume, in the DFT code (2 atoms): 11 s on 8 vCPUs (AMD EPYC).", "PBEsol single points on r²SCAN's structures, in the DFT code, 3 runs (144 atoms): 1,121 to 1,343 s each on 16 vCPUs (AMD EPYC 9755, Intel Xeon 6975P-C).", "RPBE search for the perfect crystal's volume, in the DFT code (2 atoms): 14 s on 8 vCPUs (AMD EPYC).", "RPBE single points on r²SCAN's structures, in the DFT code, 3 runs (144 atoms): 1,178 to 1,784 s each on 16 vCPUs (AMD EPYC, Intel Xeon 6975P-C, Intel Xeon Platinum 8488C)."]}